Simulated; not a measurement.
{"formula": "NpBrClF", "space_group": "R3m", "property": "effective masses", "method": {"name": "r²SCAN+rVV10 without spin–orbit coupling or phonons, as the bare bands' conductivity masses, averaged over each edge's carriers at 300 K", "program": "The DFT code and BoltzTraP2 26.3.1"}, "notes": ["A carrier's mass is the harmonic mean over directions.", "The distance to the next band is the least at one k-point, among the states within 0.1 eV of the edge.", "A density-of-states mass is that of one band with both spins which would hold as many carriers.", "The moments are held in their order, which a real crystal may have lost at 300 K. Another order, even of nearly the same energy, can halve or double a heavy mass.", "Values are capped at 50 mₑ. A heavier mass is only rough, and the interpolation's noise can make it far too light.", "In reality an actinide's 5f bands are much changed by spin–orbit coupling and by correlation, which are left out, so the figures for any edge that is made of them are only a rough guide.", "Coordinates of k are in the reciprocal axes of the conventional cell.", "The remaining notes are on the crystal's structure and ground state.", "A partly filled 5f shell has several states in r²SCAN, and a calculation can end in one that is up to 0.1 eV per atom above the lowest, with another gap and another ranking of the magnetic orders.", "The ground state's moments on neptunium are the spins alone, without the orbital moments that spin–orbit coupling brings. The real moments on neptunium, and their order, may be quite different, or they may vanish.", "r²SCAN puts the filled 5f levels of neptunium too high and the empty ones too low, so the real gap may be much wider than r²SCAN's, as it was by 1.5 to 2 eV in our tests of three dioxides.", "With spin–orbit coupling a gap in r²SCAN+rVV10 is usually too narrow, so it needn't be nearer the real one than the gap without.", "r²SCAN+rVV10 can choose the wrong magnetic order, or give one to a crystal that really has none."], "caution": "Some of these results are doubtful; see the notes after them.", "values": {"electron_mass_mₑ": 41, "electron_masses_by_direction_mₑ": {"in the ab plane": 33, "along c": "over 50"}, "electron_density_of_states_mass_mₑ": 24, "effective_density_of_conduction_states_at_300_K_per_cm3": 2.9e+21, "conduction_bottom_at": "near k = (0, 0.18, 1.33)", "distance_to_the_next_conduction_band_of_its_spin_eV": 0.0, "distance_to_the_conduction_bottom_of_the_other_spin_eV": 0.79, "hole_mass_mₑ": 36, "hole_masses_by_direction_mₑ": {"in the ab plane": 26, "along c": "over 50"}, "hole_density_of_states_mass_mₑ": 13, "effective_density_of_valence_states_at_300_K_per_cm3": 1.1e+21, "valence_top_at": "Γ", "distance_to_the_next_valence_band_of_its_spin_eV": 0.0, "distance_to_the_valence_top_of_the_other_spin_eV": 2.12}, "structure": {"cell": {"a": 4.126, "c": 19.955}, "sites": [["Np", "3a", 0, 0, 0], ["Br", "3a", 0, 0, 0.4326], ["Cl", "3a", 0, 0, 0.2473], ["F", "3a", 0, 0, 0.668]], "relaxed_in": "r²SCAN+rVV10", "starting_structure": "a calculated one from the Alexandria database"}, "ground_state": {"method": "r²SCAN+rVV10", "program": "dft", "energy_above_hull_meV_per_atom": 17, "magnetic_order": "ferromagnetic", "kind_of_order_is_decided_in_this_method": false}, "notes_on_the_results": {"notes": ["Electrons, whose edge lies at a point near k = (0, 0.18, 1.33): 32.6 mₑ in the ab plane and 86 along c, with a harmonic mean of 41.1. Their density-of-states mass, that of one band with both spins which would hold as many carriers as all their valleys do, is 23.6 mₑ. At the edge's own wavevector, the next band of its spin lies 0.10 eV higher. Among the states within 0.1 eV of the edge, that vertical distance falls to zero. The other spin's edge lies about 0.79 eV higher.", "Holes, whose edge lies at Γ: 26.4 mₑ in the ab plane and 130 along c, with a harmonic mean of 35.9. Their density-of-states mass, that of one band with both spins which would hold as many carriers as all their valleys do, is 12.6 mₑ. At the edge's own wavevector, the next band of its spin lies 0.10 eV lower. Among the states within 0.1 eV of the edge, that vertical distance falls to zero. The other spin's edge lies about 2.12 eV lower.", "HSE06 puts the conduction bottom at zone-boundary point k = (0, 0, 1.5), so the electrons' masses may differ from these.", "The gap of these bands, 1.91 eV, is well under HSE06's, 3.47, so their edges may be other states than the real ones, or have other shapes.", "The remaining notes are on the crystal's structure and ground state.", "The magnetic order is undecided, since the lowest states are too close to rank with confidence."], "on_the_method": {"known_error": "We have no test on magnets or on bands as narrow as its electrons' and holes', whose masses depend strongly on the functional, and whose real carriers often hop as small polarons."}}, "run_times": {"this_property": ["r²SCAN+rVV10 single point with band energies, 4 runs (4 atoms, 500 k-points, spin-polarised): from 38 s (bands at 8 k-points) to 1.8 min (bands at 58 k-points) on 4 vCPUs, summing to 3.9 min.", "r²SCAN+rVV10 single point with band energies, 2 runs (4 atoms, 500 k-points, bands at 320 k-points, spin-polarised): 22 to 45 s each on 16 vCPUs (Intel Xeon).", "BoltzTraP2, band interpolation and Boltzmann transport (4 atoms, 7 bands, 89 irreducible k-points): 8 s on 4 vCPUs (AMD EPYC).", "Together these used 34 vCPU-minutes."]}}